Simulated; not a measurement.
{"formula": "AgAlTeSe", "space_group": "I2_12_12_1", "property": "quasiparticle band gap", "method": {"name": "G₀W₀ from r²SCAN with the DFT code's correction for the incomplete basis, without phonons or spin–orbit coupling, but for the values that name the coupling", "program": "The DFT code, with the basis correction from", "known_error": "In our tests on 29 compounds of Ag, G₀W₀ from r²SCAN with the basis correction and the self-energy's diagonal alone missed 16 measured band gaps by 0.2 eV on average (by 7% in the median) and by 0.4 at worst, and was too wide in 4 and too narrow in 12. It lay from 0.27 eV below to 0.70 eV above the 13 measured optical gaps, which excitons can lower, and differed from them by 9% in the median. Spin–orbit coupling was included in those tests."}, "notes": ["For the gap with spin–orbit coupling, each band edge is moved as the coupling moves it in r²SCAN."], "values": {"band_gap_eV": 2.47, "gap_type": "direct", "valence_top_at": "Γ", "conduction_bottom_at": "Γ", "least_direct_gap_eV": 2.47, "numerical_error_eV": 0.25, "quasiparticle_weight_at_valence_top": 0.77, "quasiparticle_weight_at_conduction_bottom": 0.8, "gap_between_the_same_states_in_r²SCAN_eV": 1.63, "gap_between_the_same_states_with_bare_exchange_eV": 7.8, "band_gap_with_spin_orbit_eV": 2.34, "least_direct_gap_with_spin_orbit_eV": 2.34}, "structure": {"cell": {"a": 6.078, "b": 6.281, "c": 11.382}, "sites": [["Ag", "4c", 0, 0.25, 0.1107], ["Al", "4c", 0, 0.25, 0.6164], ["Te", "4a", 0.7328, 0, 0.25], ["Se", "4b", 0.25, 0.9593, 0]], "relaxed_in": "r²SCAN+rVV10", "starting_structure": "a calculated one, made by putting other elements into a structure from the Materials Project or the Crystallography Open Database and relaxing it with the learned potential PET-OMat"}, "ground_state": {"method": "r²SCAN+rVV10", "program": "dft", "energy_above_hull_meV_per_atom": 27, "band_gap_eV": 1.59, "band_gap_with_spin_orbit_eV": 1.45, "magnetic_order": "none"}, "notes_on_the_results": {"notes": ["G₀W₀ starts from r²SCAN without rVV10, whose gap on this structure is 1.63 eV.", "On 32 k-points, with the screening and the empty bands cut off at 100 eV, G₀W₀'s gap is an unconverged 2.17 eV between the final edge states. Extrapolating the mesh, from 16 and 32 points, changes that by +0.05 eV. The DFT code's own correction for the incomplete basis, taken from two further runs on that finer mesh, one without it and one with it and with the program's own choice of bands and screening cutoff, changes it by +0.25 eV. The numerical error is about ±0.25 eV, mostly from the basis. The basis's share of that error isn't measured for this crystal, but is taken as 40% of the correction, and at least 0.25 eV.", "The compact d levels of Ag converge very slowly with the basis in GW, so where they form a band edge, the gap rests on the DFT code's correction for that basis, and may be off by a few tenths of an eV.", "As is usual, this G₀W₀ takes only the self-energy's diagonal, and linearises the quasiparticle equation. The weights Z are from the runs without the basis correction.", "The DFT code gives the quasiparticle levels and their correction for the basis, and our own scripts extrapolate them in k-points and interpolate them onto a denser mesh of k-points."]}, "run_times": {"this_property": ["G₀W₀@r²SCAN quasiparticle energies with their ground state, 2 runs (8 atoms, 547 bands, 100 eV screening cutoff): 26 s (16 k-points) and 55 s (32 k-points) on 4 vCPUs (AMD EPYC).", "r²SCAN+rVV10 single point with band energies, 2 runs (8 atoms, 48 k-points): 7 s (bands at 9 k-points) and 8 s (bands at 1 k-point) on 4 vCPUs (AMD EPYC).", "G₀W₀@r²SCAN quasiparticle energies without the basis correction, with their ground state (8 atoms, 32 k-points, 547 bands, 100 eV screening cutoff): 2.2 min on 4 vCPUs (Intel Xeon).", "G₀W₀@r²SCAN quasiparticle energies with the basis correction, with their ground state (8 atoms, 32 k-points, 335 bands, 100 eV screening cutoff): 1.9 min on 4 vCPUs (Intel Xeon).", "r²SCAN single point, 2 runs (8 atoms): 12 s (48 k-points) and 19 s (180 k-points) on 4 vCPUs (AMD EPYC).", "r²SCAN single point with band energies, 2 runs (8 atoms, 48 k-points): 9 s (bands at 4 k-points) and 21 s (bands at 76 k-points) on 4 vCPUs (AMD EPYC).", "r²SCAN+SOC single point with band energies (8 atoms, 48 k-points, with a search for the band edges over many further k-points): 11 s on 16 vCPUs (AMD EPYC).", "r²SCAN single point with band energies (8 atoms, 48 k-points, bands at 1 k-point): 8 s on 4 vCPUs (AMD EPYC).", "Together these used 31 vCPU-minutes."]}}